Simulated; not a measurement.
{"property": "core-level binding energies and their shifts (XPS)", "surface": "amorphous Si₂N₂O with 1.7 NH₂, 3.4 OH and 3.4 NH per nm²", "species": "BCl3 (boron trichloride), adsorbed whole. Its B is bonded to 1 O of the surface. It accepts 2 hydrogen bonds. Within the slab 1 O–H bond opened and 1 N–H bond formed.", "structure_from": "r²SCAN+rVV10 in our DFT code relaxed it, after a search with a learned potential. It's the lowest structure found in which the adsorbate stays whole, and its reactions, which may lead lower, weren't searched for. In that functional it lies at -1.50 eV from the clean slab and the free adsorbate.", "slab": "The slab was cut from a glass that learned NEP potentials quenched from the melt, and that r²SCAN+rVV10 relaxed to zero stress. Its lower part is held, and the cut bonds there are capped with H. The learned PET-MAD-S 1.6 annealed both the glass and the slab's top, and r²SCAN+rVV10 then chose among several forms. Here its cell has 38 N, 18 O, 35 Si, 24 H, B and 3 Cl in all, on 1.18 nm², which makes 0.85 of the added species per nm². This is one patch of 1.2 nm² of one glass, whose sites differ from each other and from other patches'. Its top has tetrahedra that share an edge, which may be unusually reactive. The clean face is metastable, as a rearranged form of a slab of 115 atoms lies about 2.6 eV lower in r²SCAN+rVV10.", "definition": "A binding energy is the energy that takes one electron out of that atom's core shell, with the other electrons relaxed and the nuclei held, as in the main line of an X-ray photoelectron spectrum (XPS). It counts from the clean face's vacuum level, with the substrate's own lines held where they are on the clean face, as spectra are aligned in practice. A measured spectrum counts from the sample's Fermi level, and so lies several eV lower, so it's the distances between the lines here, the substrate's included, that compare with one. A shift is this line less the other, so that a positive one is a higher binding energy. Its initial-state part is the change in the depth of the shell's Kohn–Sham level without a hole, and its final-state part is the rest, which is negative where the hole is better screened. Satellites, multiplets and vibrations are left out.", "method": "Plane-wave PAW DFT in VASP 6.6.1, in r²SCAN, HSE06 and PBEsol, all on that one structure, with a cutoff of 450 eV, real-space projectors, Gaussian smearing of 0.05 eV, the Γ point, and the Coulomb kernel cut off across the vacuum. The PAW files are N_GW, O, Si_GW, H, B and Cl_GW. Each energy is the difference of two self-consistent total energies, with and without the hole (ΔSCF). The hole is spherical and has no spin, and the rest of the core is frozen. The runs have no spin. The electron leaves the slab. Our own classical correction turns the thin slab, with a hole in every cell, into a thick solid with one hole. It treats the hole as a charge in a layered dielectric (after Komsa and Pasquarello, Phys. Rev. Lett. 110, 095505, 2013), whose permittivity is the slab's own answer to a field in r²SCAN. With a hole the bands' fillings are held, with few or no empty bands, so VASP's warnings of too few bands and of their order are expected. The energy is minimised until a step gains under 3 meV, or for at most 16 steps (twice, if those still gain over 30), in PBEsol from the ground state's orbitals, and then in each other functional from the last one's. That aims at the state which grows out of the ground state, though where the hole pulls an empty level down, electrons can drift into it. Charges are Bader's, from critic2, and count the hole's own. They're only a rough guide to a shift, since a hole makes its atom's basin swell, and the border between two atoms of one element moves easily. So a species' gain of Bader electrons overstates what the hole draws from the slab, most of all where its atom is bonded to the surface. A bond here is a distance within about 0.4 Å of the sum of two covalent radii.", "scale": "The calculation gives only differences, so each functional is made to match one measured line of each element, which no shift depends on: B 1s at 199.98 eV in BCl3 gas (as given by Beach, 1985); Cl 2p3/2 at 207.39 eV in HCl gas (as given by Beach, 1985); O 1s at 539.9 eV in H2O gas (as given by Ozaki et al., 2016); N 1s at 405.52 eV in NH3 gas (as given by Jana and Herbert, 2023); Si 2p3/2 at 107.1 eV in SiH4 gas (our estimate from the 107.3 eV that Ozaki et al., 2016 give for Si 2p, which we take for the doublet's centre).", "known_errors": "Our lab check was on OH, water and small molecules on oxides, half of them on TiO₂. r²SCAN missed 14 measured shifts between two lines of one element in one sample by 0.30 eV on average, or 11% of their mean size (HSE06 by 0.31 eV and PBEsol by 0.29 eV), and by 1.1 at most, and had the right sign in 14 of the 14 of 0.2 eV or more. It missed 4 distances between lines of unlike elements by 0.34 eV on average, or 0.16% (HSE06 by 0.26 eV and PBEsol by 0.53 eV), and by 0.5 at most. That met our own marks. It had no case like this one, with such a species on this sort of substrate, so these values' errors may be larger. On the molecules by which we chose the PAW files, r²SCAN's shifts differed on average from those of all-electron PySCF, whose whole core relaxes, by 0.10 eV for B (3%; 5 molecules; 0.12 eV in the final-state part alone), 0.09 eV for Cl (3%; 7 molecules; 0.03 eV in the final-state part alone), 0.03 eV for O (2%; 8 molecules; 0.05 eV in the final-state part alone), 0.04 eV for N (1%; 8 molecules; 0.02 eV in the final-state part alone) and 0.18 eV for Si (7%; 6 molecules; 0.11 eV in the final-state part alone). In tests on a few insulators and semiconductors, a line moved by 0.03 eV on average and 0.16 at most with the holes twice as far apart, at the same coverage (21 holes, in PBEsol); by 0.03 eV on average and 0.10 at most with a thicker slab (9 holes, in PBEsol); by 0.01 eV on average and 0.08 at most with a finer k-mesh (15 holes, in PBEsol); by 0.03 eV on average and 0.13 at most with a cutoff of 600 eV and exact projectors (9 holes, in r²SCAN). Between our thin slabs of one compound, the distance of the substrate's own lines from each other varies by up to about 0.4 eV (0.7 in SrTiO₃). No shift of a surface species from a free molecule was checked against measurements, and such a one also has the error of the face's vacuum level. The lines are for this coverage, and include the field of the species in the other cells. In three PBEsol tests outside metals, a quarter of the coverage moved a line by 0.14 to 0.37 eV, or 14 to 27% of the species' change to the vacuum level. A line also depends on its structure: bonds 0.02 Å shorter moved one molecule's Hf 4f by 0.22 eV.", "substrate": {"about": "Its own lines are of a hole on one atom near the clean slab's middle, which is only 5 Å under its outermost atoms, moved by their initial-state shifts to the mean of that element's atoms there.", "binding_energy_eV": {"Si 2p3/2": {"r²SCAN": 106.66, "HSE06": 106.7, "PBEsol": 106.46}, "N 1s": {"r²SCAN": 402.2, "HSE06": 402.26, "PBEsol": 402.29}, "O 1s": {"r²SCAN": 536.35, "HSE06": 536.32, "PBEsol": 536.35}}, "standard_deviation_of_those_atoms'_levels_in_r²SCAN_eV": {"Si": 0.25, "N": 0.28, "O": 0.31}, "electronic_permittivity_in_the_slab's_middle_in_r²SCAN": 3.4, "change_of_the_vacuum_level_from_the_clean_face's_in_r²SCAN_eV": 1.19}, "lines": [{"line": "B 1s", "atom": "B1", "which_is": "B in BCl3, bonded to 3 Cl, and to O of the surface", "atoms_like_it_with_itself": 1, "bond_lengths_ang": {"Cl": [1.85, 1.89, 1.95], "surface O": [1.4]}, "height_over_the_clean_face's_outermost_heavy_atom_ang": 0.3, "binding_energy_eV": {"r²SCAN": 197.17, "HSE06": 197.1, "PBEsol": 197.17}, "shifts": [{"from": "free BCl3's B bonded to 3 Cl", "eV": {"r²SCAN": -2.81, "HSE06": -2.88, "PBEsol": -2.81}, "initial-state_part_in_r²SCAN_eV": -1.7, "final-state_part_in_r²SCAN_eV": -1.11}], "in_r²SCAN": {"bader_charge_without_and_with_the_hole_e": [2.14, 1.06], "species'_gain_of_bader_electrons_with_the_hole": 0.41, "correction_for_the_hole's_images_already_included_eV": 2.88}}, {"line": "Cl 2p3/2", "atom": "Cl2", "which_is": "Cl in BCl3, bonded to B", "atoms_like_it_with_itself": 3, "bond_lengths_ang": {"B": [1.95]}, "height_over_the_clean_face's_outermost_heavy_atom_ang": 0.5, "binding_energy_eV": {"r²SCAN": 203.31, "HSE06": 203.3, "PBEsol": 203.31}, "shifts": [{"from": "free BCl3's Cl bonded to B", "eV": {"r²SCAN": -3.57, "HSE06": -3.59, "PBEsol": -3.55}, "initial-state_part_in_r²SCAN_eV": -2.23, "final-state_part_in_r²SCAN_eV": -1.34}], "in_r²SCAN": {"bader_charge_without_and_with_the_hole_e": [-0.73, 0.02], "species'_gain_of_bader_electrons_with_the_hole": 0.12, "range_of_the_like_atoms'_initial-state_shifts_from_this_one_eV": [-0.18, 0.07], "correction_for_the_hole's_images_already_included_eV": 2.87}}, {"line": "O 1s", "atom": "O3", "which_is": "surface O bonded to Si, and to B of the species", "atoms_like_it_with_itself": 1, "bond_lengths_ang": {"Si": [1.61], "species B": [1.4]}, "height_over_the_clean_face's_outermost_heavy_atom_ang": -1.0, "binding_energy_eV": {"r²SCAN": 535.99, "HSE06": 535.94, "PBEsol": 536.01}, "shifts": [{"from": "the substrate's own line", "eV": {"r²SCAN": -0.36, "HSE06": -0.37, "PBEsol": -0.34}, "initial-state_part_in_r²SCAN_eV": -0.64, "final-state_part_in_r²SCAN_eV": 0.28}], "in_r²SCAN": {"bader_charge_without_and_with_the_hole_e": [-1.63, -0.93], "correction_for_the_hole's_images_already_included_eV": 2.71}}, {"line": "N 1s", "atom": "N4", "which_is": "surface N bonded to 3 H and Si", "atoms_like_it_with_itself": 1, "bond_lengths_ang": {"H": [1.02, 1.03, 1.05], "Si": [1.84]}, "hydrogen_bonds": ["donated to Cl, 2.11 Å from the H", "donated to N, 2.26 Å from the H"], "height_over_the_clean_face's_outermost_heavy_atom_ang": -0.5, "binding_energy_eV": {"r²SCAN": 406.28, "HSE06": 406.36, "PBEsol": 406.09}, "shifts": [{"from": "the substrate's own line", "eV": {"r²SCAN": 4.08, "HSE06": 4.1, "PBEsol": 3.8}, "initial-state_part_in_r²SCAN_eV": 3.17, "final-state_part_in_r²SCAN_eV": 0.91}], "in_r²SCAN": {"bader_charge_without_and_with_the_hole_e": [-1.51, -1.45], "correction_for_the_hole's_images_already_included_eV": 2.71}}], "agreement_of_the_functionals": {"shifts_whose_sign_they_agree_on": 4, "shifts_whose_sign_they_disagree_on": 0, "their_mean_span": "0.11 eV, or 4% of the shifts' mean size"}, "clean_face's_top_atoms'_binding_energies_in_r²SCAN_eV": ["O bonded to H and Si, 1.0 Å deep: 537.09", "O bonded to H and Si, 0.4 Å deep: 537.96", "N bonded to H and 2 Si, 1.9 Å deep: 402.54", "N bonded to H and 2 Si, 1.5 Å deep: 403.23", "N bonded to 2 H and Si, 0.0 Å deep: 403.89", "N bonded to 3 Si, 2.8 Å deep: 402.23", "O bonded to 2 Si, 2.8 Å deep: 536.64"], "structure": {"about": "In Å, with z along the outward normal. The atoms with lines are numbered, and the rest of the species and the slab's nearest atoms follow.", "cell_ang": [[10.922, 0.0, 0.0], [0.068, 10.791, 0.0], [0.0, 0.0, 23.0]], "atoms": ["B1 0.00 0.00 0.00", "Cl2 -1.08 -1.61 0.17", "O3 0.19 0.33 -1.35", "N4 1.50 -3.11 -0.84", "Cl 1.68 -0.41 0.78", "Cl -0.83 1.35 0.96", "H 1.11 -3.76 -0.15", "H 2.49 -3.35 -1.00", "H 1.51 -2.17 -0.38", "Si -0.68 -0.12 -2.63", "Si 0.61 -3.19 -2.44", "H -0.71 3.76 0.10", "N -0.19 -1.78 -3.05", "O -0.32 -4.50 -2.37", "N -0.46 1.09 -3.94", "N -2.35 -0.07 -2.45", "N 1.88 -3.10 -3.63", "H -2.87 -0.79 -1.95", "N 4.39 -3.67 -2.20", "H 4.23 -4.65 -1.97", "H 3.58 0.75 -1.75", "N 1.73 -0.32 -4.39", "O 4.33 0.23 -1.44", "Si 3.66 -3.17 -3.68", "O -0.41 3.59 -2.68", "N -0.72 4.70 -0.27"]}, "run_times": ["the ground state of a slab in VASP, in PBEsol and then r²SCAN and then HSE06, with its answer to a field (119 atoms): 816 s on 16 vCPUs (Intel Xeon).", "a core hole of a slab in VASP, in PBEsol and then r²SCAN and then HSE06, 4 runs (119 atoms): 405 to 636 s each on 16 vCPUs (AMD EPYC)."]}